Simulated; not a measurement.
{"formula": "MnIrP", "space_group": "Pnma", "property": "relaxed structure and formation energy", "method": {"name": "r²SCAN", "program": "our DFT code", "known_error": "On magnetic metals in our tests, it missed measured formation enthalpies by 0.08 eV per atom and volumes by 2% on average. Its competing phases and elements may have used any of our builds. Put on one zero, their energies agreed within 0.13 meV per atom in nine of ten, but about one magnetic run in fifty ended in another state."}, "notes": ["A learned potential took the relaxation's first steps, and DFT finished it. No distortion of lower symmetry was looked for, except any that an order of spins or orbitals brings, so the crystal may be unstable against one.", "The values with spin–orbit coupling rest on a further run, with no atom moved and the spins started along c. All the others leave it out. In our tests on six compounds, our DFT code and VASP differed by 0.01 eV per atom on average in the coupling's effect on the formation energy.", "The hull is built from a list of measured and predicted phases of these elements, in the same method. Most of those were relaxed by a learned potential and then loosely by DFT, which in a few left the potential's cell as it was.", "In our tests the cohesive energies of 22 transition metals missed by 0.4 eV per atom on average, and a compound carries its elements' errors in proportion.", "The states at the Fermi level are averaged over about 0.1 eV.", "Our list of phases has no other structure of this formula, so none was compared.", "r²SCAN can give a metal moments that are too large, or that the real one lacks, and can choose the wrong order.", "r²SCAN's large moments on Mn made several metals' volumes over 5% too large in our tests."], "values": {"formation_energy_eV_per_atom": -0.615, "energy_above_hull_meV_per_atom": 15, "cohesive_energy_eV_per_atom": 5.19, "band_gap_eV": 0.0, "states_at_fermi_level_per_eV_per_atom": 0.41, "unenhanced_sommerfeld_coefficient_mJ_per_K2_per_mol_of_atoms": 0.96, "density_g_per_cm3": 11.21, "volume_Å3_per_atom": 13.73, "magnetic_order": "ferromagnetic", "kind_of_order_is_decided_in_this_method": true, "net_moment_μB_per_formula_unit": 3.55, "formation_energy_with_spin_orbit_eV_per_atom": -0.6, "band_gap_with_spin_orbit_eV": 0.0, "states_at_fermi_level_with_spin_orbit_per_eV_per_atom": 0.42, "dimensions_of_bonding": 3, "is_polar": false, "nearest_neighbours_Å": {"Ir–P": 2.3, "Mn–P": 2.5}, "neighbours": {"Mn": "5 P (1 at 2.50, 2 at 2.64 and 2 at 2.72 Å), 6 Ir (2 at 2.84, 1 at 2.86 and 3 at 2.89 Å) and 2 Mn at 3.02 Å", "Ir": "4 P (1 at 2.30, 2 at 2.35 and 1 at 2.47 Å), 2 Ir at 2.82 Å and 6 Mn (2 at 2.84, 1 at 2.86 and 3 at 2.89 Å) [IrP₄ tetrahedron, angles 98 to 117°]", "P": "4 Ir (1 at 2.30, 2 at 2.35 and 1 at 2.47 Å) and 5 Mn (1 at 2.50, 2 at 2.64 and 2 at 2.72 Å)"}, "lowest_mixture_of_other_formulas": [{"formula": "MnIr", "space_group": "P4/mmm", "share_of_atoms": 0.4, "formation_energy_eV_per_atom": -0.471, "structure_is_by_analogy": true}, {"formula": "IrP2", "space_group": "P2_1/c", "share_of_atoms": 0.4, "formation_energy_eV_per_atom": -0.829, "structure_is_from": "the Materials Project"}, {"formula": "Mn2P", "space_group": "Pnma", "share_of_atoms": 0.2, "formation_energy_eV_per_atom": -0.553, "structure_is_by_analogy": true}], "energy_above_that_mixture_meV_per_atom": 15}, "structure": {"cell": {"a": 6.274, "b": 3.756, "c": 6.993}, "sites": [["Mn", "4c", 0.0287, 0.25, 0.1667], ["Ir", "4c", 0.1516, 0.25, 0.5643], ["P", "4c", 0.2639, 0.25, 0.8777]], "relaxed_in": "r²SCAN", "before_relaxation": {"source": "a calculated one from the Open Quantum Materials Database", "space_group": "Pnma", "cell": {"a": 6.203, "b": 3.69, "c": 7.052}, "sites": [["Mn", "4c", 0.0282, 0.25, 0.1644], ["Ir", "4c", 0.148, 0.25, 0.5715], ["P", "4c", 0.2551, 0.25, 0.8811]]}}, "notes_on_the_results": {"notes": ["Through its 5 P, Mn shares edges with 6 Mn and 6 Ir, and corners with 8 Mn (Mn–P–Mn 136 to 139°) and 8 Ir. Through its 4 P, Ir shares edges with 6 Mn and 2 Ir, and corners with 8 Mn and 8 Ir (Ir–P–Ir 106 to 127°).", "The formation energy is relative to antiferromagnetic δ-Mn (lower in r²SCAN than its usual form), fcc Ir and black P (measured enthalpies usually start from red P or else from white P, which lies higher).", "The Mn₂P in the mixture lies 18 meV per atom below a measured form, which is in space group P-62m (COD 1539073).", "The relaxed crystal is itself among the listed phases, one built by analogy with a form of MnCoP."]}, "run_times": {"relaxation_and_ground_state": ["The learned potential PET-OMat, first guess at the structure, which DFT may not use (12 atoms): 9 s on 4 vCPUs (AMD EPYC).", "Our DFT code, r²SCAN single point (12 atoms, 60 k-points, spin-polarised): 12 s on 4 vCPUs (AMD EPYC).", "Our DFT code, r²SCAN single point, 21 runs (spin-polarised): from 8 s (12 atoms, 280 k-points, light settings) to 39 s (24 atoms, 189 k-points, light settings) on 16 vCPUs (AMD EPYC), summing to 6.8 min.", "Our DFT code, r²SCAN relaxation, 3 runs (spin-polarised): from 20 s (12 atoms, 240 k-points, 8 steps) to 41 s (24 atoms, 112 k-points, 7 steps) on 16 vCPUs (AMD EPYC), summing to 98 s.", "Our DFT code, r²SCAN single point with band energies (12 atoms, 540 k-points, bands at 246 k-points, spin-polarised): 21 s on 16 vCPUs (AMD EPYC).", "Our DFT code, r²SCAN single point with density of states (12 atoms, 108 k-points, 864-point k-mesh for the density of states, spin-polarised): 15 s on 16 vCPUs (AMD EPYC).", "Our DFT code, r²SCAN+SOC single point with density of states (12 atoms, 108 k-points, 864-point k-mesh for the density of states): 40 s on 16 vCPUs (AMD EPYC).", "Together these used 2.6 vCPU-hours."]}}